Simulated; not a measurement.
{"formula": "ZnInF3", "space_group": "Pm-3m", "property": "electric field gradients and quadrupole couplings", "method": {"name": "r²SCAN", "program": "dft", "known_error": "In our tests on 74 crystals, 83 quadrupole couplings of various elements lay typically 10% from the measured ones, and within 25% four times in five, though small ones can be far off."}, "notes": ["The gradients are for atoms at rest. Vzz is the tensor's principal value of largest size.", "Spin–orbit coupling is left out, which can move the gradients at and beside In. In our tests it moved some heavy elements' by next to nothing, and Bi's in Bi₂Se₃ by over half.", "The remaining notes are on the crystal's structure and ground state.", "The gap of a halide in r²SCAN is typically 25 to 35% too narrow, by our tests."], "structure": {"cell": {"a": 4.116}, "sites": [["Zn", "1a", 0, 0, 0], ["In", "1b", 0.5, 0.5, 0.5], ["F", "3d", 0.5, 0, 0]], "relaxed_in": "r²SCAN", "starting_structure": "a calculated one from the Alexandria database"}, "values": {"sites": {"Zn": {"Vzz_1e21_V_per_m2": 0.0}, "In": {"Vzz_1e21_V_per_m2": 0.0}, "F": {"Vzz_1e21_V_per_m2": 9.15, "asymmetry": 0.0, "Vzz_axis": "along ⟨100⟩ (towards a neighbouring Zn)"}}}, "ground_state": {"method": "r²SCAN", "program": "dft", "energy_above_hull_meV_per_atom": 68, "magnetic_order": "none"}, "notes_on_the_results": {"notes": ["Among the atoms of F, Vzz lies along 3 different directions.", "By Löwdin's projections, F's p orbital along the axis of Vzz holds 1.86 electrons, and the two across it 1.92 each on average. These counts move charge from anions to cations, so they compare only between sites with like neighbours, and to about 0.03 electron. In our tests an imbalance of under 0.2 electron followed the gradient poorly."]}, "run_times": {"this_property": ["r²SCAN single point with electric field gradients (5 atoms, 9×9×9 k-mesh): 3 s on 4 vCPUs (AMD EPYC).", "r²SCAN single point (5 atoms, 9×9×9 k-mesh): 3 s on 4 vCPUs (AMD EPYC).", "Together these used 24 vCPU-seconds."]}}